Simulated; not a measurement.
{"formula": "FeF3", "space_group": "C2/m", "property": "relaxed structure and formation energy", "method": {"name": "r²SCAN+U+rVV10 (U = 2.5 eV on Fe)", "program": "dft", "known_error": "On oxides and halides with a U in our tests, it missed measured formation enthalpies by 0.03 eV per atom and volumes by 2% on average; but in 131 F-rich crystals, r²SCAN+rVV10, mostly without a U, made every volume smaller than the measured one, by 6% on average. Its competing phases and elements may have used any of our builds. Put on one zero, their energies agreed within 0.13 meV per atom in nine of ten, but about one magnetic run in fifty ended in another state."}, "notes": ["The hull is built from a list of measured and predicted phases of these elements, in the same method. Most of those were relaxed by a learned potential and then loosely by DFT, which in a few left the potential's cell as it was.", "The energies of the metals with a U, and of O₂, F₂ and Cl₂, each have a shift that is fitted to measured formation enthalpies.", "In our tests on fluorides of Cr and Co, the method favoured the metal's higher valence by about 0.2 eV per metal atom, which bears on the energy above the hull.", "A label such as F1 counts that element's sites, in the structure's order.", "The formation energy is relative to Fe's fitted energy and F₂'s fitted energy.", "In our tests on five chlorides and bromides, the gap in r²SCAN with a U was up to 1.5 eV too narrow. We have tested no fluoride, whose gap may be several eV too narrow.", "r²SCAN+U+rVV10 can choose the wrong magnetic order, or give one to a crystal that really has none."], "values": {"formation_energy_eV_per_atom": -2.515, "energy_above_hull_meV_per_atom": 120, "band_gap_eV": 3.79, "gap_is_direct": false, "least_direct_gap_eV": 3.84, "density_g_per_cm3": 3.55, "volume_Å3_per_atom": 13.18, "magnetic_order": "antiferromagnetic", "kind_of_order_is_decided_in_this_method": true, "net_moment_μB_per_formula_unit": 0.0, "dimensions_of_bonding": 2, "is_polar": false, "nearest_neighbours_Å": {"Fe–F": 1.94}, "neighbours": {"Fe": "6 F (2 at 1.94 and 4 at 1.95 Å) [FeF₆ octahedron, angles 77 to 95°]", "F1": "2 Fe at 1.94 Å (103° apart)", "F2": "2 Fe at 1.95 Å (103° apart)"}, "shortest_distances_of_other_pairs_Å": {"Fe–Fe": 3.03}, "lowest_mixture_of_other_formulas": [{"formula": "Fe2F7", "space_group": "P2_1", "share_of_atoms": 0.75, "formation_energy_eV_per_atom": -2.299, "structure_is_by_analogy": true}, {"formula": "FeF2", "space_group": "P4_2/mnm", "share_of_atoms": 0.25, "formation_energy_eV_per_atom": -2.537, "structure_is_from": "the Materials Project"}], "energy_above_that_mixture_meV_per_atom": -157}, "measured": ["Measured on FeF3 (D0_12, R-3c): density 3.52 g/cm³.", "Measured on FeF3 (R-3c): density 3.52 g/cm³ (293 K).", "Measured on FeF3 (R-3c): formation enthalpy -1042 kJ/mol (298 K).", "Measured on FeF3 (D0_12, R-3c): formation enthalpy -1041.8 kJ/mol (298 K).", "Measured on FeF3 (R-3c): volume 12.98 Å³/atom (diffraction)."], "structure": {"cell": {"a": 5.285, "b": 9.118, "c": 4.707, "beta": 111.55}, "sites": [["Fe", "4g", 0, 0.1664, 0], ["F", "4i", 0.1968, 0, 0.238], ["F", "8j", 0.2361, 0.1876, 0.7673]], "relaxed_in": "r²SCAN+U+rVV10 (U = 2.5 eV on Fe)", "before_relaxation": {"source": "a calculated one from the Open Quantum Materials Database", "space_group": "C2/m", "cell": {"a": 5.087, "b": 8.813, "c": 4.518, "beta": 111.94}, "sites": [["Fe", "4g", 0, 0.1654, 0], ["F", "4i", 0.225, 0, 0.2546], ["F", "8j", 0.2411, 0.1774, 0.7536]]}}, "notes_on_the_results": {"notes": ["DFT reaches this structure both by itself and after a learned potential has taken the relaxation's first steps. No distortion of lower symmetry was looked for, except any that an order of spins or orbitals brings, so the crystal may be unstable against one.", "Through its 6 F, Fe shares edges with 3 Fe.", "The strongest bonds, judged by their lengths, form layers, and the shortest contact between those is F–F at 2.81 Å.", "The crystal lies 120 meV per atom above another structure of this formula, a measured one (COD 1000476) in space group R-3c. That structure has a formation energy of −2.635 eV per atom and 12.0 Å³ per atom, and is listed with 8 atoms in its primitive cell. On its own mesh of k-points, that structure's gap is 4.1 eV in r²SCAN+U+rVV10 (a full calculation may find another magnetic order, and a gap that differs by about 1 eV).", "Occupations of the d shells' natural orbitals, out of 1 for each spin, with U = 2.5 eV on Fe: Fe, majority 0.99 × 5 and minority 0.21, 0.20, 0.08 × 2, 0.07.", "The band gap is indirect, from a point near k = (0.24, 1, −0.23) to the zone-boundary point k = (0, 0, 0.5). The least direct gap lies at a point near k = (0.21, 0.04, −0.44). Here k is in the reciprocal axes of the conventional cell."]}, "run_times": {"relaxation_and_ground_state": ["The learned potential PET-OMat, first guess at the structure, which DFT may not use (8 atoms): 9 s on 4 vCPUs (AMD EPYC).", "r²SCAN+U+rVV10 single point, 16 runs: from 6 s (8 atoms, 100 k-points, spin-polarised, light settings) to 20 s (16 atoms, 50 k-points, spin-polarised, light settings) on 4 vCPUs, summing to 3.9 min.", "r²SCAN+U+rVV10 single point, 7 runs (spin-polarised, light settings): from 7 s (16 atoms, 40 k-points) to 18 s (32 atoms, 25 k-points) on 16 vCPUs (Intel Xeon), summing to 70 s.", "r²SCAN+U+rVV10 relaxation, 6 runs (8 atoms, spin-polarised): from 6 s (80 k-points, 6 steps) to 18 s (336 k-points, 2 steps) on 16 vCPUs, summing to 82 s.", "r²SCAN+U+rVV10 single point with band energies, 2 runs (8 atoms, 336 k-points, spin-polarised): 8 s (bands at 36 k-points) and 13 s (bands at 188 k-points) on 16 vCPUs (Intel Xeon).", "Together these used 62 vCPU-minutes."]}}